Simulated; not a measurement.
{"formula": "DyOs2Si2", "space_group": "I4/mmm", "property": "Mössbauer parameters", "of": {"nucleus": "189Os"}, "method": {"name": "r²SCAN", "program": "our DFT code", "known_error": "These runs use's own PAW data, which differ from the ground state's."}, "notes": ["The parameters are for atoms at rest. Velocities are for the γ ray of 36.2 keV. The coupling is eQVzz, for the ground level's tabulated quadrupole moment Q of +860 mb (Stone, IAEA, INDC(NDS)-0833, 2021).", "The isomer shift is against a source of ¹⁸⁹Ir, from the density at the nucleus by a straight line that is fitted to the measured shifts of 5 sites. So few sites, none of them in an alloy, make the known error itself unsure, and three of them are complex ions, which we calculated in salts of our own choice. We haven't compared this nucleus's calculated couplings with measured ones. Any hyperfine field from the 4f moments of Dy is left out.", "Spin–orbit coupling is left out, which can move the gradients at and beside Os. In our tests it moved some heavy elements' by next to nothing, and Bi's in Bi₂Se₃ by over half.", "The remaining notes are on the crystal's structure and ground state.", "Dy is calculated as trivalent, with its 4f electrons held in the core, so their moment and levels are left out. Its PAW file is pslibrary's, regenerated with an added f projector that was set by agreement with VASP.", "The ground state's values with spin–orbit coupling are our DFT code's without it, plus the changes that VASP finds in r²SCAN, since our DFT code can't add it with our PAW files that hold 4f electrons in the core."], "values": {"sites": {"Os": {"isomer_shift_mm_per_s": 0.17, "quadrupole_coupling_mm_per_s": 12.75, "Vzz_1e21_V_per_m2": 17.9, "asymmetry": 0, "Vzz_axis": "along c"}}}, "structure": {"cell": {"a": 4.157, "c": 9.605}, "sites": [["Dy", "2a", 0, 0, 0], ["Os", "4d", 0, 0.5, 0.25], ["Si", "4e", 0, 0, 0.3711]], "relaxed_in": "r²SCAN", "starting_structure": "a calculated one from the Materials Project"}, "ground_state": {"method": "r²SCAN", "program": "our DFT code", "energy_above_hull_meV_per_atom": 0, "magnetic_order_without_4f_moments": "none"}, "notes_on_the_results": {"notes": ["By Löwdin's projections in our DFT code, Os's d orbitals hold 7.27 electrons, and dxy + dx²−y² − (dxz + dyz)/2 − dz² is −0.17, with z along the axis of Vzz. These counts move charge from anions to cations, so they compare only between sites with like neighbours, and to about 0.03 electron. A positive imbalance makes Vzz more positive, but uneven p orbitals, which aren't counted, often outweigh it."]}, "run_times": {"this_property": ["Our DFT code, r²SCAN single point with electric field gradients (5 atoms, 4,800 k-points): 76 s on 4 vCPUs (Intel Xeon).", "Our DFT code, r²SCAN single point with electric field gradients on a coarser k-mesh as a check (5 atoms, 2,304 k-points): 26 s on 4 vCPUs (Intel Xeon).", "Our DFT code, r²SCAN single point (5 atoms, 1,125 k-points): 9 s on 4 vCPUs (AMD EPYC).", "Together these used 7.4 vCPU-minutes."]}}